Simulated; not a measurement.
{"formula": "ZrTe2", "space_group": "P-3m1", "property": "phonon-limited electrical resistivity", "method": {"name": "Harmonic phonons and their coupling to the electrons by linear response in PBEsol, with spin–orbit coupling, and then the Boltzmann equation, whose result our own script scales to the converged plasma energy", "program": "dft", "known_error": "In our tests on 16 heavy metals it gave 0.6 to 1.3 times the measured resistivities, and typically 0.85 times."}, "notes": ["The mesh of phonons stands for a supercell 12 Å wide. The electrons' smearing of 0.4 eV, with which the phonons were calculated, can hide a weak charge-density wave. For the sums over the Fermi surface, the phonons and their coupling were interpolated onto a much denser mesh.", "The resistivity that is given without an axis is the inverse of the conductivity's mean over directions, the mean free path is a mean too, and the plasma energy a root mean square.", "In our tests on 19 superconductors, which were without spin–orbit coupling, λ in PBEsol missed the value inferred from experiment by a factor of 1.4 on average.", "It's in PBEsol since the DFT code's linear response in r²SCAN doesn't take spin–orbit coupling."], "caution": "Some of these results are doubtful; see the notes after them.", "structure": {"cell": {"a": 3.991, "c": 6.723}, "sites": [["Zr", "1a", 0, 0, 0], ["Te", "2d", "1/3", "2/3", 0.2631]], "relaxed_in": "r²SCAN+rVV10", "starting_structure": "a calculated one from the Materials Project"}, "values": {"resistivity_300K_microohm_cm": 58, "resistivity_by_axis_300K_microohm_cm": {"a": 46, "c": 120}, "resistivity_rise_300K_percent_per_K": 0.35, "resistivity_77K_microohm_cm": 11, "resistivity_of_8nm_wire_along_best_of_three_axes_300K_microohm_cm": null, "current_weighted_mean_free_path_300K_nm": 5.8, "drude_lifetime_300K_fs": 9.5, "electronic_thermal_conductivity_by_wiedemann_franz_300K_W_per_m_K": 13, "plasma_energy_eV": 3.0, "plasma_energy_by_axis_eV": {"a": 3.4, "c": 1.9}, "root_mean_square_fermi_speed_1e6_m_per_s": 0.5, "states_of_both_spins_at_fermi_level_per_eV_per_atom": 0.4, "electron_phonon_coupling_lambda": 0.38, "transport_electron_phonon_coupling": 0.46, "phonon_energy_below_which_half_of_the_transport_coupling_lies_meV": 14, "phonon_energy_below_which_half_of_the_resistivity_at_77K_lies_meV": 13}, "ground_state": {"method": "r²SCAN+rVV10", "program": "dft", "energy_above_hull_meV_per_atom": 0, "magnetic_order": "none"}, "notes_on_the_results": {"notes": ["The ground state is a semimetal, whose bands overlap by under 0.5 eV, so the values depend strongly on where the functional puts the bands' edges. Two such crystals that we compared with measurements got only about a third of their measured resistivities.", "The values aren't for the structure given, but for the one to which it relaxes again in PBEsol without dispersion forces or spin–orbit coupling, where its volume is 7.7% smaller.", "The density of states is averaged over much less than 0.1 eV, and a mean over that range differs from it.", "In μΩ cm, the resistivity is 1207 times the transport coupling, λ_tr, over the square of the plasma energy in eV, times 0.97 for how fully 300 K excites the phonons, and times 0.96 for the rest: the current favours the states that scatter least, and the bands change within kT of the Fermi level. The rise with temperature and the value at 77 K are by Ziman's formula, which at 77 K lay 10 to 80% above the full Boltzmann equation in our tests.", "A square wire 8 nm wide along a, the best of three directions at right angles, would have 71.5 μΩ cm, if its walls scatter every electron diffusely. That isn't converged, so it isn't among the values.", "The mean free path isn't scaled to the converged plasma energy, and its convergence with the mesh for the Fermi surface wasn't checked. With an eighth of the points on the mesh for the Fermi surface, the resistivity comes out 4% lower, and changes by up to 5% along single directions, and the wire's differs by 26%. The full mesh's density of states is within 3% of the converged one. The phonons' own mesh wasn't refined. At q = (0.5, 0, 0) and q = (0.5, 0, 0.5) in the reciprocal axes of the cell that is given, where a distortion would double the primitive cell, the phonons are merely interpolated, so an instability there could be missed.", "The remaining notes are on the crystal's structure and ground state.", "Spin–orbit coupling takes the ground state's density of states at the Fermi level from 0.20 to 0.26 per eV per atom."]}, "run_times": {"this_property": ["PBEsol single point (3 atoms, 144 k-points): 4 s on 4 vCPUs (AMD EPYC).", "PBEsol relaxation (3 atoms, 450 k-points, 7 steps): 8 s on 4 vCPUs (AMD EPYC).", "PBEsol relaxation (3 atoms, 2,890 k-points, 6 steps): 13 s on 16 vCPUs (AMD EPYC).", "PBEsol+SOC DFPT electron–phonon coupling with its ground state, Boltzmann resistivity and Eliashberg equations (3 atoms, 486 k-points, 18-point q-mesh, 18,000-point fine k- and q-mesh): 19 min on 60 vCPUs (Intel Xeon).", "Together these used 19 vCPU-hours."]}}